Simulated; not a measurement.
{"formula": "Ag2GeF6", "space_group": "P2_1/c", "property": "spin–orbit splittings at the band edges", "method": {"name": "r²SCAN with spin–orbit coupling", "program": "dft", "known_error": "In our tests on 11 semiconductors with no atom heavier than tellurium, r²SCAN's split-off energies were typically 5% under the measured ones (in Carrier and Wei, arXiv:cond-mat/0403409), while its gaps are usually too narrow, and its spin splittings have had only one test against measurement (Sakano et al., arXiv:1205.3005)."}, "notes": ["The bands, and so the gap, were made self-consistent with spin–orbit coupling, with no atom moved.", "The crystal has an inversion, which with time reversal keeps every level twofold, so no band's spins are split.", "Coordinates of k are in the reciprocal axes of the conventional cell.", "The remaining notes are on the crystal's structure and ground state.", "r²SCAN puts Cu's and Ag's filled d levels too high, so such a compound's gap is typically 1 to 2 eV too narrow, and can close."], "caution": "The crystal's structure or ground state is in some doubt; see the notes after the results.", "structure": {"cell": {"a": 5.421, "b": 7.122, "c": 7.275, "beta": 121.33}, "sites": [["Ag", "4e", 0.2906, 0.061, 0.6703], ["Ge", "2a", 0, 0, 0], ["F", "4e", 0.2015, 0.716, 0.5627], ["F", "4e", 0.1409, 0.0374, 0.2821], ["F", "4e", 0.308, 0.1254, 1.0257]], "relaxed_in": "r²SCAN", "starting_structure": "a calculated one from the Alexandria database"}, "values": {"r²SCAN_gap_without_the_coupling_eV": 2.42, "r²SCAN_gap_with_the_coupling_eV": 2.31, "valence_top_at": "near k = (0.22, 0, −0.15)", "conduction_bottom_at": "Γ", "valence_spin_splitting_meV": 0, "valence_spin_splitting_coefficient_α_eV_Å": 0, "conduction_spin_splitting_meV": 0, "conduction_spin_splitting_coefficient_α_eV_Å": 0}, "ground_state": {"method": "r²SCAN", "program": "dft", "energy_above_hull_meV_per_atom": 0, "magnetic_order": "none"}, "notes_on_the_results": {"notes": ["Without the coupling, neither edge is a threefold level that lies clear of the other bands, so no split-off energy is given.", "The remaining notes are on the crystal's structure and ground state.", "The crystal's relaxation moved far from the starting structure."]}, "run_times": {"this_property": ["r²SCAN+SOC single point with band energies (18 atoms, 40 k-points, with a search for the band edges over many further k-points): 18 s on 16 vCPUs (AMD EPYC)."]}}